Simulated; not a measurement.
{"formula": "La2AgAuGe2", "space_group": "P-6m2", "property": "orbital make-up of the electronic states", "method": {"name": "r²SCAN, with Löwdin's projections of the states", "program": "our DFT code", "known_error": "In our tests on 61 crystals, our DFT code and VASP agreed within 0.05 eV on a centre and 1 point on a share nine times in ten, but another choice of orbitals often changes a share by 10 to 60% of itself, and typically moves a centre by 0.1 eV, or by 0.3 for an early metal's d and 0.7 for a metal's p."}, "notes": ["Our DFT code projects the states on free atoms' orbitals, made orthogonal by Löwdin's method, and our own script averages over energy, so counts and shares are approximate.", "A shell's centre is the mean energy of the middle 80% of its filled states, over all its element's atoms, and its marks are the means around their 10% and 90% points. Its count includes its share of the bonds, so a formally empty shell has one too.", "Energies are from the Fermi level, and states are counted down to −12 eV, or −17 for La 5d, Ge 4s and Ge 4p. A shell may have gaps between its marks, so its centre is a mean and needn't be a level. Weight in a distant band can pull a mark far out, and the centre too.", "Densities of states are of both spins, and are converged to about 5%, except beside narrow peaks and in dips. Those at the Fermi level are averaged over about 0.1 eV, so beside a steep edge they take in its tail.", "The rest of the states lies in shells that aren't named, such as most elements' outer s, or in no orbital, as between the atoms. Most metals' empty p shells aren't projected on, so their neighbours' counts and shares take in part of that weight.", "The d shell of La is wide enough to take in part of the neighbours' states, so its weight in the filled states and at the Fermi level can be too high.", "The f shell of La is empty in the free atom, so its count is mixed in from other states, and its weight in the filled states and at the Fermi level depends much on the projection.", "These states are calculated without spin–orbit coupling, which would split Au 5d."], "structure": {"cell": {"a": 4.513, "c": 8.194}, "sites": [["La", "2g", 0, 0, 0.251], ["Ag", "1c", "1/3", "2/3", 0], ["Au", "1f", "2/3", "1/3", 0.5], ["Ge", "1d", "1/3", "2/3", 0.5], ["Ge", "1e", "2/3", "1/3", 0]], "relaxed_in": "r²SCAN", "starting_structure": "a calculated one from the Open Quantum Materials Database"}, "values": {"filled_shells": {"La 5d": {"electrons_per_atom": 2.0, "centre_eV": -2.79, "lower_mark_eV": -7.5, "upper_mark_eV": -0.9}, "La 4f": {"electrons_per_atom": 0.2, "centre_eV": -1.95, "lower_mark_eV": -5.7, "upper_mark_eV": -0.6}, "Ag 4d": {"electrons_per_atom": 9.7, "centre_eV": -5.55, "lower_mark_eV": -6.0, "upper_mark_eV": -4.8}, "Au 5d": {"electrons_per_atom": 9.5, "centre_eV": -5.38, "lower_mark_eV": -6.2, "upper_mark_eV": -4.3}, "Ge 4s": {"electrons_per_atom": 1.4, "centre_eV": -8.69, "lower_mark_eV": -9.7, "upper_mark_eV": -3.9}, "Ge 4p": {"electrons_per_atom": 3.3, "centre_eV": -2.36, "lower_mark_eV": -5.8, "upper_mark_eV": -0.9}}, "states_at_the_fermi_level_per_eV_per_atom": 0.16, "mean_states_per_eV_per_atom_in_ranges_from_the_fermi_level": {"−1.5 to 0 eV": 0.54, "−0.3 to 0 eV": 0.061, "0 to 0.3 eV": 0.91, "0 to 1.5 eV": 0.61}, "shares_at_the_fermi_level_percent": {"La 5d": 68, "Ge 4p": 11, "La 4f": 4, "Au 5d": 3, "Ag 4d": 3, "Ge 4s": 1, "the rest": 11}, "states_at_the_fermi_level_per_eV_per_atom_of_its_element": {"La 5d": 0.32, "La 4f": 0.018, "Ag 4d": 0.025, "Au 5d": 0.026, "Ge 4s": 0.003, "Ge 4p": 0.053}}, "ground_state": {"method": "r²SCAN", "program": "our DFT code", "energy_above_hull_meV_per_atom": 6, "magnetic_order": "none"}, "notes_on_the_results": {"notes": ["Within 1.5 eV of the Fermi level the density of states, per eV and atom and averaged over about 0.1 eV, is highest (1.82) at the upper end of that range. Within 1.5 eV of the Fermi level it is lowest (0.057) at −0.15 eV."]}, "run_times": {"this_property": ["Our DFT code, r²SCAN single point with density of states (6 atoms, 405 k-points, 2,312-point k-mesh for the density of states): 48 s on 4 vCPUs (AMD EPYC)."]}}